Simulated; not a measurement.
{"material": "amorphous Ta₇₆Zr₂₄ oxide", "family": "optical oxide films and glasses", "design": {"base": "Ta", "second": "Zr", "second_percent": 24, "third": null, "third_percent": 0, "fourth": null, "fourth_percent": 0}, "nominal_atomic_percent": {"O": 70.41, "Ta": 22.49, "Zr": 7.1}, "method": "The learned potential PET-MAD-S 1.6 cooled 6 melts of about 98 atoms (starting temperature 3900 to 4500 K) at 85 to 99 K/ps, with its pressure corrected to DFT's, to 45% of their starting temperature, and then to 300 K in a few ps. r²SCAN+rVV10 then relaxed each glass's atoms and volume at 0 K. Springs kept the hot anions from pairing. So fast a quench leaves more disorder than a real glass has, and the composition may really crystallise or unmix. VASP then calculated the cells in r²SCAN+rVV10 at one k-point, without spin. A cell counts as relaxed if no force is over 0.15 eV/Å. A learned potential proposes how the ions follow a strain or a field, and directions in which it slides are pinned. That can leave one cell's modulus a fifth too high. The moduli are Voigt's averages, an upper bound. Neighbours are counted within 1.32 times the cation's usual distance to its three nearest anions, and their means are over the cations. The mean bond length averages each kind of bond's median. The formation energy is from the elements' crystals and molecules, whose runs had their own cutoff and k-meshes, with no correction. The electrons' responses are plain r²SCAN's. The spectrum is of independent electrons on a finer mesh, with the empty bands raised by HSE06's shift. Tauc's line is fitted where α is 30,000 to 200,000 per cm, and no gap is given where it ends well below the cells' lowest transitions. The index is at 633 nm, from ε∞ in a finite field, with that spectrum's dispersion.", "check_against_measurements": {"summary": "Against measurements on dense films and bulk glasses of oxides and oxynitrides, this method's mean error, and its root-mean-square error in a change, were: density 1% low and 5% (45 cases); Young's modulus 18% low and 21% (29 cases); index 1% high and 3% (34 cases); dielectric constant κ 3% low and 37% (76 cases); Tauc gap 13% low and 23% (31 cases, and 1 with no value). Over amorphous materials of all sorts, they were 1% high and 2% for 50 bond lengths, and 1% high and 13% for 53 coordination numbers. No formation energy or thermal conductivity was compared.", "properties": {"density": {"bar": "met", "least_change_taken_as_resolved": "12%"}, "Young's modulus": {"bar": "missed, with an error in a change of 21% (23% among films), against a bar of 11% and 64% for predicting no change", "least_change_taken_as_resolved": "26%"}, "refractive index": {"bar": "missed, with an error in a change of 4.1% among films, against a bar of 3.5% and 19% for predicting no change", "least_change_taken_as_resolved": "7%"}, "dielectric constant κ": {"bar": "missed, with an error in a change of 37% (45% among films), against a bar of 15% and 90% for predicting no change", "least_change_taken_as_resolved": "57%"}, "Tauc gap": {"bar": "missed, with an error in a change of 23%, against a bar of 9% and 39% for predicting no change", "least_change_taken_as_resolved": "26%"}, "mean bond length": {"bar": "missed, with an error in a change of 2.7% among films, against a bar of 2% and 22% for predicting no change", "least_change_taken_as_resolved": "4%"}, "mean coordination number": {"bar": "missed, with an error in a change of 13% (15% among films), against a bar of 10% and 69% for predicting no change", "least_change_taken_as_resolved": "17%"}}}, "density_g_per_cm3": {"mean": 7.044, "standard_error": 0.093, "cells": 6}, "youngs_modulus_gpa": {"mean": 90.41, "standard_error": 6.753, "cells": 6}, "refractive_index": {"mean": 2.123, "standard_error": 0.019, "cells": 4}, "static_dielectric_constant": {"mean": 19.993, "standard_error": 1.314, "cells": 4}, "tauc_gap_ev": {"mean": 4.676, "standard_error": 0.09, "cells": 4}, "mean_coordination": {"mean": 5.77, "standard_error": 0.065, "cells": 6}, "mean_bond_length_angstrom": {"mean": 2.001, "standard_error": 0.004, "cells": 6}, "formation_energy_ev_per_atom": {"mean": -3.144, "standard_error": 0.006, "cells": 6}, "reuss_lower_bound_on_youngs_modulus_gpa": 70.644, "neighbours": {"O": {"Ta": {"number": 1.802, "median_distance_angstrom": 1.961}, "Zr": {"number": 0.623, "median_distance_angstrom": 2.116}}, "Ta": {"O": {"number": 5.652, "median_distance_angstrom": 1.961}}, "Zr": {"O": {"number": 6.143, "median_distance_angstrom": 2.116}}}, "spectrum": {"note": "Near and below the gap it includes the defect states that so fast a quench leaves.", "photon_energy_ev": [3.7, 4.2, 4.7, 5.2, 5.7, 6.2, 6.7, 7.2, 7.7], "epsilon_2": [0.0, 0.0, 0.064, 0.672, 2.502, 4.625, 5.66, 5.7, 5.4]}, "notes_on_the_results": {"remarks": ["HSE06's highest filled and lowest empty levels at Γ, which may be a defect's, lie 4.40, 4.55, 4.77, 4.84 eV apart in the cells. It puts the six levels on each side of the gap 1.06 eV further apart, on average, than r²SCAN does.", "Tauc's line is fitted to the cells' mean r²SCAN spectrum of independent electrons, raised by that much, where α is 30,000 to 200,000 cm⁻¹. α first reaches 10,000 cm⁻¹ at 4.80 eV and 100,000 cm⁻¹ at 5.35 eV.", "The cells' own indices are 2.165, 2.115, 2.134, 2.075, and those cells' mean density is 7.146 g/cm³."]}, "run_times": ["melt and quench on the learned potential PET-MAD-S 1.6 (with VASP's single points, to correct its pressure), 6 runs (98 atoms): 6,289 to 7,630 s each on 4 vCPUs (AMD EPYC, Intel Xeon).", "r²SCAN+rVV10 relaxation in VASP, 6 runs (98 atoms): 571 to 1,982 s each on 16 vCPUs (AMD EPYC).", "r²SCAN response to a field in VASP, 4 runs (98 atoms): 2,167 to 2,618 s each on 16 vCPUs (AMD EPYC).", "r²SCAN+rVV10 force constants in VASP, 4 runs (98 atoms): 397 to 826 s each on 16 vCPUs (AMD EPYC, Intel Xeon).", "r²SCAN+rVV10 elastic constants in VASP, 6 runs (98 atoms): 988 to 1,693 s each on 16 vCPUs (AMD EPYC, Intel Xeon).", "HSE06 levels in VASP, 4 runs (98 atoms): 252 to 297 s each on 16 vCPUs (AMD EPYC).", "r²SCAN optical spectrum in VASP, 4 runs (98 atoms): 672 to 1,250 s each on 16 vCPUs (AMD EPYC, Intel Xeon).", "r²SCAN response to a field in VASP (again, by damped steps, as the Born charges had missed their sum rule) (98 atoms): 3,393 s on 16 vCPUs (AMD EPYC)."]}